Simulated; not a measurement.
{"formula": "NaCu2TaSe4", "space_group": "P-42m", "property": "refractive index and optical absorption", "method": {"name": "r²SCAN+rVV10 by independent particles, moved to HSE06's gap, without excitons, local fields, phonons or spin–orbit coupling", "program": "dft", "known_error": "In our tests on 54 crystals with direct gaps over 1.2 eV, it missed the refractive index measured below the gap by 3% on average, while Abbe numbers were about a quarter too high, and absorption near the edge was often only half the measured."}, "notes": ["The onsets share the error of HSE06's gap. In our tests on nine compounds of Cu with an early transition metal, HSE06 was usually too wide, by 0.3 eV on average, and in two such oxides of Ag it was within 0.25.", "The remaining notes are on the crystal's structure and ground state.", "r²SCAN+rVV10 puts Cu's and Ag's filled d levels too high, so such a compound's gap is typically 0.6 to 1.1 eV too narrow, and can close."], "caution": "Some of these results are doubtful; see the notes after them.", "structure": {"cell": {"a": 5.631, "c": 6.999}, "sites": [["Na", "1a", 0, 0, 0], ["Cu", "2f", 0.5, 0, 0.5], ["Ta", "1c", 0, 0, 0.5], ["Se", "4n", 0.2507, 0.2507, 0.3011]], "relaxed_in": "r²SCAN+rVV10", "starting_structure": "a calculated one from the Open Quantum Materials Database"}, "values": {"refractive_index_at_long_wavelengths": 2.3, "electronic_permittivity": 5.31, "refractive_index_at_589_nm": 2.48, "refractive_index_at_589_nm_by_polarisation": {"across c": 2.57, "along c": 2.29}, "birefringence_at_long_wavelengths": 0.21, "birefringence_at_589_nm": 0.277, "abbe_number": null, "onset_of_direct_absorption_at_1_per_μm_eV": 2.91, "onset_above_band_gap_eV": 0.47, "onset_of_direct_absorption_at_10_per_μm_eV": 3.36, "direct_absorption_at_589_nm_per_μm": 0, "efficiency_of_an_ideal_solar_cell_0.5_μm_thick_by_direct_absorption_percent": 4.6}, "ground_state": {"method": "r²SCAN+rVV10", "program": "dft", "energy_above_hull_meV_per_atom": 42, "magnetic_order": "none"}, "notes_on_the_results": {"notes": ["Every transition is moved up by 0.74 eV, which makes the least direct gap 2.88 eV, as in HSE06. The band gap in HSE06 is 2.45 eV, and without phonons nothing is absorbed between the two.", "The transition across r²SCAN+rVV10's least direct gap, at X, is weak: its Kane energy 2|p|²/m is 0.18 eV, as a mean over polarisations (0.27 across c and 0.00 along c). The first transition at that point whose mean Kane energy is 1 eV or more lies 1.16 eV higher.", "Some polarisation reaches 1 per μm at 2.90 eV, and at 2.98 eV all of them do, a spread of 0.08 eV. By axis, it is first reached at 2.90 eV across c and 2.98 eV along c.", "Up to 10 eV, the mean ε₂, smoothed by 0.1 eV, has peaks of 6.4 at 4.6 eV, 6.5 at 6.6 eV and 5.1 at 8.1 eV.", "The mean index rises by 0.1744 from 656 to 486 nm, for an Abbe number of 8.5, which doesn't count, since with phonons the crystal would absorb some of that light across its indirect gap.", "Sunlight (AM1.5G) offers 6.9 mA/cm² above the band gap of 2.45 eV, of which a film 500 nm thick on a mirror, with no reflection at its front, absorbs 2.3 by direct transitions. With only the radiative loss of a perfect absorber with that gap, a film's efficiency would be 4.6%. With so indirect a gap a real film also absorbs with a phonon's help, as silicon does, and could be far more efficient."]}, "run_times": {"this_property": ["HSE06 single point with band energies (8 atoms, 54 k-points, bands at 5 k-points): 25 s on 16 vCPUs (AMD EPYC).", "r²SCAN+rVV10 single point with independent-particle optics (8 atoms, 72 k-points, 107 bands, k·p interpolation between the k-points): 47 s on 4 vCPUs (Intel Xeon).", "r²SCAN+rVV10 single point with independent-particle optics (8 atoms, 72 k-points, 1 k-point for the optics, 21 empty bands): 48 s on 4 vCPUs (Intel Xeon).", "Together these used 13 vCPU-minutes."]}}